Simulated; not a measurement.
{"formula": "La5Nb2O12", "space_group": "C2/m", "property": "magnetic ground state among collinear orders", "method": {"name": "r²SCAN", "program": "dft", "known_error": "On insulators without a U in our tests, it told rightly whether a magnet has a net moment or is an antiferromagnet in 124 of 135, missed measured ordered moments by 0.4 μB on average, and gave an order to 9 of 22 that really have none."}, "notes": ["The moments are spins alone, and a site's is that within a sphere whose radius is about 0.4 of its atom's shortest bond.", "A label such as O1 counts that element's sites, in the structure's order."], "caution": "Some of these results are doubtful; see the notes after them.", "structure": {"cell": {"a": 12.963, "b": 6.119, "c": 7.856, "beta": 107.49}, "sites": [["La", "2a", 0, 0, 0], ["La", "4i", 0.3078, 0, 0.1408], ["La", "4i", 0.3084, 0, 0.6691], ["Nb", "4h", 0, 0.2334, 0.5], ["O", "4i", 0.0016, 0, 0.6853], ["O", "4i", 0.4989, 0, 0.6722], ["O", "8j", 0.1561, 0.2495, 0.0789], ["O", "8j", 0.1577, 0.261, 0.5776]], "relaxed_in": "r²SCAN", "starting_structure": "a calculated one from the Alexandria database"}, "values": {"magnetic_order": "antiferromagnetic", "kind_of_order_is_decided_in_this_method": true, "net_moment_μB_per_formula_unit": 0.0, "site_moments_μB": {"Nb": [0.2, -0.2], "O1": [0.03, -0.03]}, "list_of_orders": [{"order": "the ground state's order (spins opposed in all of the Nb–Nb pairs at 3.28 Å, half at 6.48 Å and all at 7.86 Å)", "energy_meV_per_magnetic_atom": -2.4}, {"order": "spins opposed in none of the Nb–Nb pairs at 3.28 Å, none at 6.48 Å and all at 7.86 Å", "energy_meV_per_magnetic_atom": -1.5}, {"order": "spins opposed in none of the Nb–Nb pairs at 3.28 Å, all at 6.48 Å and all at 7.86 Å", "energy_meV_per_magnetic_atom": -1.5}, {"order": "spins opposed in all of the Nb–Nb pairs at 3.28 Å, half at 6.48 Å and none at 7.86 Å", "energy_meV_per_magnetic_atom": -0.9}, {"order": "parallel spins", "energy_meV_per_magnetic_atom": 0}]}, "ground_state": {"method": "r²SCAN", "program": "dft", "energy_above_hull_meV_per_atom": 12}, "notes_on_the_results": {"notes": ["By their coarse meshes of k-points, the list's energies can be several meV off.", "Spins are parallel out to 2.86 Å, and opposed in all of the Nb–Nb pairs at 3.26 Å. The spins form (1 1 −1) layers 2.2 to 2.5 Å apart, two up and two down.", "This is the lowest state found from 13 collinear starts. The list's distances and energies, per Nb, are from rougher runs with fewer k-points, on the structure relaxed from parallel spins. With the two compared states relaxed and with the full k-points, this state lies 3.5 meV per Nb below parallel spins. The list leaves out further states, from 0.0 up.", "Where a spin is spread over several atoms, as here, the gap in r²SCAN was typically about half of HSE06's in our tests."]}}